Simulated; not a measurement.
{"formula": "Lu(CO3)(OH)", "space_group": "P2_12_12_1", "property": "band gap", "method": {"name": "HSE06, without phonons or spin–orbit coupling, but for the values that name the coupling", "program": "dft"}, "notes": ["HSE06's band edges were sought on its k-mesh, at points where the ground state's bands lie at or near their edges, and where its own levels pointed to a narrower gap. So a place that symmetry doesn't fix is usually taken from those bands, and is only rough.", "Coordinates of k are in the reciprocal axes of the conventional cell."], "structure": {"cell": {"a": 4.71, "b": 6.871, "c": 8.584}, "sites": [["Lu", "4a", 0.0263, 0.1275, 0.3332], ["H", "4a", 0.1233, 0.2627, 0.0384], ["C", "4a", 0.0118, 0.045, 0.6627], ["O", "4a", 0.0017, 0.8071, 0.3794], ["O", "4a", 0.0395, 0.4398, 0.7184], ["O", "4a", 0.1857, 0.6199, 0.921], ["O", "4a", 0.229, 0.9298, 0.1213]], "relaxed_in": "r²SCAN", "starting_structure": "a guess, made by putting other elements into another crystal's structure, and relaxing or resizing it with learned potentials"}, "values": {"band_gap_eV": 7.27, "gap_type": "indirect", "valence_top_at": "Γ", "conduction_bottom_at": "near k = (0, 0.2, 0)", "least_direct_gap_eV": 7.31, "least_direct_gap_at": "near k = (0, 0.16, 0)", "band_gap_with_spin_orbit_eV": 7.23}, "ground_state": {"method": "r²SCAN", "program": "dft", "energy_above_hull_meV_per_atom": 0, "band_gap_eV": 5.96, "magnetic_order": "none"}, "notes_on_the_results": {"notes": ["At their nearest, the two edges' k-points lie 0.18 Å⁻¹ apart.", "The gap with spin–orbit coupling is HSE06's, less the 0.04 eV that the coupling takes from the gap in r²SCAN on this structure."], "on_the_method": {"known_error": "In our tests on 19 crystals other than halides to which it gave over 6 eV, HSE06 missed the measured gap, mostly an edge of absorption, by 0.65 eV on average, and was usually too narrow."}}, "run_times": {"this_property": ["HSE06 single point with band energies (28 atoms, 24 k-points, bands at 7 k-points): 18 s on 16 vCPUs (AMD EPYC).", "r²SCAN+SOC single point with band energies (28 atoms, 36 k-points, with a search for the band edges over many further k-points): 46 s on 16 vCPUs (AMD EPYC).", "Together these used 17 vCPU-minutes.", "Of these, the runs added for a study of the band edges with spin–orbit coupling (methods run: r²SCAN+SOC) used 12 vCPU-minutes.", "A calculation may also rest on runs that weren't added for it."]}}